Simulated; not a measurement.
{"property": "core-level binding energies and their shifts (XPS)", "surface": "bare C54-TiSi₂(001)", "species": "EtCOOH (propionic acid), adsorbed whole. 1 of its O is bonded to 1 Ti of the surface; 1 of its O is bonded to 1 Si and 1 Ti of the surface; 1 of its C is bonded to 1 Si of the surface. Within the slab 2 Si–Si bonds opened and 2 Si–Si bonds formed.", "structure_from": "r²SCAN+rVV10 in our DFT code relaxed it, after a search with a learned potential. It's the lowest structure found in which the adsorbate stays whole, and its reactions, which may lead lower, weren't searched for.", "series": ["Core levels after adsorption of the carboxylic acids, RCOOH, on bare C54-TiSi₂(001), changing the group R", "Core levels after adsorption of ethyl compounds, EtX, on bare C54-TiSi₂(001), changing the head group X", "Core levels after adsorption of EtCOOH on bare silicides and aluminides, changing the compound"], "slab": "The slab was cut from the bulk crystal, with 4 atomic layers. The lowest 2 are held at the bulk's places. Here its cell has 32 Ti, 64 Si, 3 C, 2 O and 6 H in all, on 1.57 nm², which makes 0.64 of the added species per nm². This four-layer slab takes a slight (2×1) distortion, which is calculated and not a measured one. The clean face is metastable, as a rearranged form of a slab of 96 atoms lies about 1.1 eV lower in r²SCAN+rVV10.", "definition": "A binding energy is the energy that takes one electron out of that atom's core shell, with the other electrons relaxed and the nuclei held, as in the main line of an X-ray photoelectron spectrum (XPS). It counts from the Fermi level. For a shift from a gas, the clean face's work function is added. A shift is this line less the other, so that a positive one is a higher binding energy. Its initial-state part is the change in the depth of the shell's Kohn–Sham level without a hole, and its final-state part is the rest, which is negative where the hole is better screened. Satellites, multiplets and vibrations are left out.", "method": "Plane-wave PAW DFT in VASP 6.6.1, in r²SCAN, RPBE and PBEsol, all on that one structure, with a cutoff of 450 eV, real-space projectors, Gaussian smearing of 0.15 eV, a Γ-centred 3×3 mesh, and the Coulomb kernel cut off across the vacuum. The PAW files are Ti_sv, Si_GW, C, O and H. Each energy is the difference of two self-consistent total energies, with and without the hole (ΔSCF). The hole is spherical and has no spin, and the rest of the core is frozen. The runs have no spin. The electron goes to the Fermi level. Our own classical correction, for a charge and its mirror image with the calculated dipole, takes out the repulsion of the hole's periodic images. Charges are Bader's, from critic2, and count the hole's own. They're only a rough guide to a shift, since a hole makes its atom's basin swell, and the border between two atoms of one element moves easily. So a species' gain of Bader electrons overstates what the hole draws from the slab, most of all where its atom is bonded to the surface. A bond here is a distance within about 0.4 Å of the sum of two covalent radii.", "scale": "The calculation gives only differences, so each functional is made to match one measured line of each element, which no shift depends on: O 1s at 539.9 eV in H2O gas (as given by Ozaki et al., 2016); C 1s at 290.84 eV in CH4 gas (as given by Wang and Chong, 2025); Ti 2p3/2 at 453.8 eV from the Fermi level in titanium (as given by the X-Ray Data Booklet); Si 2p3/2 at 107.1 eV in SiH4 gas (our estimate from the 107.3 eV that Ozaki et al., 2016 give for Si 2p, which we take for the doublet's centre).", "known_errors": "Our lab check was on faces of metals, clean and with atoms or small molecules. r²SCAN missed 19 measured shifts of the substrate's own top atoms by 0.07 eV on average, or 20% of their mean size (RPBE by 0.06 eV and PBEsol by 0.06 eV), and by 0.1 at most, and had the right sign in 15 of the 15 of 0.2 eV or more. It missed 34 binding energies by 0.20 eV on average, or 0.05% (RPBE by 0.26 eV and PBEsol by 0.27 eV), and by 0.7 at most. In a change of those from one species or surface to another it missed by 0.29 eV, or 23% of the changes' mean size. That met our own marks. It had no case like this one, with such a species on this sort of substrate, so these values' errors may be larger. The scale of Ti is set in a metallic crystal, and carries over to other materials less well. On such scales r²SCAN's binding energies of gases were off from measurements by -0.1 to +0.1 eV for Sn, -1.2 to -0.3 eV for Ti, -1.1 to -0.3 eV for Cr, +0.3 to +0.4 eV for Fe and +0.2 to +0.9 eV for Co (at most 0.3%), and no other element was tested. A distance between such a line and another element's has that error too, and shifts between like compounds should be surer. On the molecules by which we chose the PAW files, r²SCAN's shifts differed on average from those of all-electron PySCF, whose whole core relaxes, by 0.03 eV for O (2%; 8 molecules; 0.05 eV in the final-state part alone), 0.05 eV for C (1%; 10 molecules; 0.03 eV in the final-state part alone), 0.09 eV for Ti (3%; 3 molecules; 0.10 eV in the final-state part alone) and 0.18 eV for Si (7%; 6 molecules; 0.11 eV in the final-state part alone). In tests on Al, Cu or Ru, a line moved by 0.02 eV on average and 0.07 at most with the holes twice as far apart, at the same coverage (6 holes, in PBEsol); by 0.01 eV on average and 0.02 at most with a finer k-mesh (6 holes, in PBEsol); by 0.04 eV on average and 0.14 at most with a cutoff of 600 eV and exact projectors (6 holes, in r²SCAN). At the top of a tall species the holes' distance moved one by 0.11 eV. No thicker slab of a metal was tested. No shift of a surface species from a free molecule was checked against measurements, and such a one also has the error of the face's vacuum level. The lines are for this coverage, and include the field of the species in the other cells. In three PBEsol tests outside metals, a quarter of the coverage moved a line by 0.14 to 0.37 eV, or 14 to 27% of the species' change to the vacuum level. A line also depends on its structure: bonds 0.02 Å shorter moved one molecule's Hf 4f by 0.22 eV.", "substrate": {"about": "Its own lines are of a hole in a supercell of 108 atoms of the bulk crystal, at the slab's calculated lattice. The scales' crystals have lattices of their own, so even a pure metal's line can differ a little from the one that sets its scale.", "binding_energy_eV": {"Ti 2p3/2": {"r²SCAN": 453.35, "RPBE": 453.39, "PBEsol": 453.36}, "Si 2p3/2": {"r²SCAN": 98.97, "RPBE": 99.08, "PBEsol": 99.16}}, "clean_face's_work_function_eV": {"r²SCAN": 3.76, "RPBE": 3.66, "PBEsol": 3.84}, "work_function_with_the_species_in_r²SCAN_eV": 3.42}, "lines": [{"line": "O 1s", "atom": "O1", "which_is": "O in EtCOOH, bonded to C, and to Si and Ti of the surface", "atoms_like_it_with_itself": 1, "bond_lengths_ang": {"C": [1.42], "surface Si": [1.82], "surface Ti": [2.32]}, "height_over_the_clean_face's_outermost_heavy_atom_ang": 1.5, "binding_energy_eV": {"r²SCAN": 532.09, "RPBE": 532.01, "PBEsol": 532.19}, "shifts": [{"from": "free EtCOOH's O bonded to C", "eV": {"RPBE": -2.28, "PBEsol": -2.09}, "initial-state_part_in_r²SCAN_eV": 1.25, "final-state_part_in_r²SCAN_eV": -3.46}], "in_r²SCAN": {"bader_charge_without_and_with_the_hole_e": [-1.37, -0.84], "species'_gain_of_bader_electrons_with_the_hole": 0.43, "correction_for_the_hole's_images_already_included_eV": -0.01}}, {"line": "C 1s", "atom": "C2", "which_is": "C in EtCOOH, bonded to 2 O and C, and to Si of the surface", "atoms_like_it_with_itself": 1, "bond_lengths_ang": {"O": [1.42, 1.48], "C": [1.52], "surface Si": [1.99]}, "height_over_the_clean_face's_outermost_heavy_atom_ang": 1.8, "binding_energy_eV": {"r²SCAN": 287.22, "RPBE": 287.13, "PBEsol": 287.27}, "shifts": [{"from": "free EtCOOH's C bonded to 2 O and C", "eV": {"r²SCAN": -3.98, "RPBE": -3.89, "PBEsol": -3.76}, "initial-state_part_in_r²SCAN_eV": -0.36, "final-state_part_in_r²SCAN_eV": -3.62}], "in_r²SCAN": {"bader_charge_without_and_with_the_hole_e": [0.37, -0.28], "species'_gain_of_bader_electrons_with_the_hole": 0.49, "correction_for_the_hole's_images_already_included_eV": -0.01}}, {"line": "O 1s", "atom": "O3", "which_is": "O in EtCOOH, bonded to H and C, and to Ti of the surface", "atoms_like_it_with_itself": 1, "bond_lengths_ang": {"H": [0.97], "C": [1.48], "surface Ti": [2.14]}, "height_over_the_clean_face's_outermost_heavy_atom_ang": 1.9, "binding_energy_eV": {"r²SCAN": 533.86, "RPBE": 533.74, "PBEsol": 533.85}, "shifts": [{"from": "free EtCOOH's O bonded to H and C", "eV": {"r²SCAN": -2.39, "RPBE": -2.47, "PBEsol": -2.32}, "initial-state_part_in_r²SCAN_eV": 0.6, "final-state_part_in_r²SCAN_eV": -2.99}], "in_r²SCAN": {"bader_charge_without_and_with_the_hole_e": [-1.18, -0.84], "species'_gain_of_bader_electrons_with_the_hole": 0.46, "correction_for_the_hole's_images_already_included_eV": -0.01}}, {"line": "C 1s", "atom": "C4", "which_is": "C in EtCOOH, bonded to 2 H and 2 C", "atoms_like_it_with_itself": 1, "bond_lengths_ang": {"H": [1.09, 1.1], "C": [1.52, 1.52]}, "height_over_the_clean_face's_outermost_heavy_atom_ang": 3.1, "binding_energy_eV": {"r²SCAN": 285.7, "RPBE": 285.68, "PBEsol": 285.69}, "shifts": [{"from": "free EtCOOH's C bonded to 2 H and 2 C", "eV": {"r²SCAN": -1.97, "RPBE": -2.0, "PBEsol": -1.92}, "initial-state_part_in_r²SCAN_eV": 0.14, "final-state_part_in_r²SCAN_eV": -2.11}], "in_r²SCAN": {"bader_charge_without_and_with_the_hole_e": [0.07, -1.05], "species'_gain_of_bader_electrons_with_the_hole": 0.37, "correction_for_the_hole's_images_already_included_eV": -0.07}}, {"line": "C 1s", "atom": "C5", "which_is": "C in EtCOOH, bonded to 3 H and C", "atoms_like_it_with_itself": 1, "bond_lengths_ang": {"H": [1.09, 1.09, 1.09], "C": [1.52]}, "height_over_the_clean_face's_outermost_heavy_atom_ang": 3.3, "binding_energy_eV": {"r²SCAN": 285.4, "RPBE": 285.38, "PBEsol": 285.33}, "shifts": [{"from": "free EtCOOH's C bonded to 3 H and C", "eV": {"r²SCAN": -1.78, "RPBE": -1.84, "PBEsol": -1.78}, "initial-state_part_in_r²SCAN_eV": 0.31, "final-state_part_in_r²SCAN_eV": -2.09}], "in_r²SCAN": {"bader_charge_without_and_with_the_hole_e": [0.03, -1.12], "species'_gain_of_bader_electrons_with_the_hole": 0.33, "correction_for_the_hole's_images_already_included_eV": -0.08}}, {"line": "Ti 2p3/2", "atom": "Ti6", "which_is": "surface Ti bonded to 8 Si, and to O of the species", "atoms_like_it_with_itself": 2, "bond_lengths_ang": {"Si": "2.55 to 2.89", "species O": [2.32]}, "height_over_the_clean_face's_outermost_heavy_atom_ang": 0.0, "binding_energy_eV": {"r²SCAN": 453.91, "RPBE": 453.9, "PBEsol": 453.88}, "shifts": [{"from": "the substrate's own line", "eV": {"r²SCAN": 0.55, "RPBE": 0.51, "PBEsol": 0.52}, "initial-state_part_in_r²SCAN_eV": 0.91, "final-state_part_in_r²SCAN_eV": -0.36}], "in_r²SCAN": {"bader_charge_without_and_with_the_hole_e": [1.28, 0.89], "correction_for_the_hole's_images_already_included_eV": 0.0}}, {"line": "Si 2p3/2", "atom": "Si7", "which_is": "surface Si bonded to 3 Si and 4 Ti, and to O of the species", "atoms_like_it_with_itself": 1, "bond_lengths_ang": {"Si": [2.51, 2.56, 2.62], "Ti": [2.58, 2.61, 2.7, 2.97], "species O": [1.82]}, "height_over_the_clean_face's_outermost_heavy_atom_ang": 0.0, "binding_energy_eV": {"r²SCAN": 99.81, "RPBE": 99.86, "PBEsol": 99.93}, "shifts": [{"from": "the substrate's own line", "eV": {"r²SCAN": 0.84, "RPBE": 0.78, "PBEsol": 0.77}, "initial-state_part_in_r²SCAN_eV": 0.8, "final-state_part_in_r²SCAN_eV": 0.04}], "in_r²SCAN": {"bader_charge_without_and_with_the_hole_e": [0.14, -0.4], "correction_for_the_hole's_images_already_included_eV": 0.0}}, {"line": "Si 2p3/2", "atom": "Si8", "which_is": "surface Si bonded to 2 Si and 4 Ti, and to C of the species", "atoms_like_it_with_itself": 1, "bond_lengths_ang": {"Si": [2.5, 2.56], "Ti": [2.62, 2.65, 2.85, 2.89], "species C": [1.99]}, "height_over_the_clean_face's_outermost_heavy_atom_ang": 0.1, "binding_energy_eV": {"r²SCAN": 99.31, "RPBE": 99.4, "PBEsol": 99.48}, "shifts": [{"from": "the substrate's own line", "eV": {"r²SCAN": 0.34, "RPBE": 0.32, "PBEsol": 0.32}, "initial-state_part_in_r²SCAN_eV": 0.29, "final-state_part_in_r²SCAN_eV": 0.05}], "in_r²SCAN": {"bader_charge_without_and_with_the_hole_e": [0.1, -0.6], "correction_for_the_hole's_images_already_included_eV": 0.0}}], "agreement_of_the_functionals": {"shifts_whose_sign_they_agree_on": 8, "shifts_whose_sign_they_disagree_on": 0, "their_mean_span": "0.11 eV, or 6% of the shifts' mean size"}, "clean_face's_top_atoms'_binding_energies_in_r²SCAN_eV": ["Si bonded to 2 Si and 4 Ti, 0.1 Å deep: 99.04", "Ti bonded to 8 Si, 0.1 Å deep: 453.74", "Ti bonded to 10 Si, 2.2 Å deep: 453.35", "Ti bonded to 10 Si, 2.1 Å deep: 453.68", "Si bonded to 2 Si and 5 Ti, 2.2 Å deep: 99.11"], "structure": {"about": "In Å, with z along the outward normal. The atoms with lines are numbered, and the rest of the species and the slab's nearest atoms follow.", "cell_ang": [[12.547, 0.0, 0.0], [-1.763, 12.492, 0.0], [0.0, 0.0, 21.0]], "atoms": ["O1 0.00 0.00 0.00", "C2 0.29 1.36 0.30", "O3 1.76 1.48 0.45", "C4 -0.31 1.74 1.64", "C5 -1.78 1.37 1.82", "Ti6 -1.80 -0.01 -1.47", "Si7 0.82 -0.65 -1.49", "Si8 -0.10 2.33 -1.40", "H -2.09 1.58 2.84", "H -2.42 1.93 1.15", "H -1.94 0.30 1.64", "H -0.15 2.81 1.78", "H 0.28 1.23 2.41", "H 2.07 0.83 1.10", "Ti 2.68 1.67 -1.47", "Si -2.59 2.49 -1.56", "Si 1.27 -1.76 -3.69", "Si -1.34 -1.28 -3.63", "Si -0.45 3.45 -3.67", "Si 3.38 -0.83 -1.55", "Ti 0.41 0.85 -3.55", "Ti 1.80 -3.07 -1.56", "Si -2.30 1.33 -3.66", "Ti -1.02 4.78 -1.57", "Si -0.87 -2.64 -1.51", "Si 1.68 4.30 -1.50", "Si -3.69 -1.91 -1.48", "Si -4.49 0.48 -1.49", "Si 2.16 2.97 -3.63", "Ti -4.08 -0.72 -3.70", "Si 3.12 0.35 -3.67"]}, "run_times": ["the ground state of a slab in VASP, in PBEsol and then RPBE and then r²SCAN (107 atoms): 2,068 s on 16 vCPUs (AMD EPYC).", "a core hole of a slab in VASP, in PBEsol and then RPBE and then r²SCAN, 8 runs (107 atoms): 1,949 to 4,384 s each on 16 vCPUs (AMD EPYC, Intel Xeon)."]}